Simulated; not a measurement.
{"material": "amorphous SiO₂/largely crystalline HfO₂ with an oxide layer of 50% Gd and 50% Zr", "family": "dipole layers between amorphous silica and largely crystalline hafnia", "design": {"dopant": "Gd", "codopant": "Zr", "share": 50}, "added_cations_1e14_per_cm2": {"Gd": 3.63, "Zr": 3.63}, "method": "Learned potentials made this structure. NEP89 quenched the two films, and PET-MAD relaxed them, and then, with every mass set to 25 u, melted the middle of the stack at 5000 K, held it at 3200 K for 4.5 ps, cooled it to 1400 K in 9 ps and then to 100 K, and relaxed it. r²SCAN in VASP at 420 eV (PAW, Γ point, dipole correction) then relaxed it for up to 12 steps, towards 0.12 eV/Å. Atoms tagged 0 stayed where the potentials put them, and those tagged 2 moved as one body. A threshold shift is the vacuum step of a blank, which is the same stack with a layer of HfO₂, less this stack's. The learned potential is poor for open 4f shells, so it melted Y in place of Gd, and only the DFT relaxation tells the two apart. There Gd is trivalent, with its 4f electrons held in the core, so their levels are left out of the gap. Our DFT code has no PAW file of Eu, Gd or Yb with 4f in the core, so VASP calculated these cells. The undoped ones are our DFT code's.", "check_against_measurements": "This method missed its check: for six elements, differences between mean shifts were 0.32 V off, where 0.25 was allowed and predicting no change gives 0.44. That supports a large change's direction, and not its size. The other quantities are unchecked. Measured with Gd alone, in other stacks: about −0.35 V from a cap of unknown dose, though +0.11 V without the gate's silicon overlayer (Caraveo-Frescas et al., Applied Physics Letters, 2012). No measured shift was compared for Zr.", "limits": "There is no silicon channel, gate metal or fixed charge, and the layer was put at the interface by hand. The potentials have no explicit long-range electrostatics. PET-MAD's energies favour large dipoles more than r²SCAN's do, so it probably exaggerates differences between layers. The slab's free faces can set its gap. The melt's height is fixed by an assumed volume for each oxide, which the added thickness mostly repeats.", "note": "This is one small glass. Its step scatters from glass to glass by 0.6 to 1.2 V, depending on the layer, so only the mean of many is a prediction. A state's shares are of its weight inside VASP's PAW spheres, and another division would give other shares.", "zero_of_the_shifts": "The blank only adds HfO₂ to HfO₂, which should shift nothing, yet its vacuum step lies 0.26 ± 0.05 V from that of the stack with no layer, for an unknown cause. So the zero of these shifts is unsure by about that much, and those from the blank were mostly more negative than the measured ones. This layer's mean shift is negative from the blank and positive from the stack with no layer, so the calculation doesn't show which way it moves a threshold.", "threshold_shift_of_all_cells_V": {"mean": -0.202, "standard_error": 0.063, "cells": 128, "mean_from_the_stack_with_no_layer": 0.063}, "r2SCAN": {"vacuum_step_hafnia_less_silica_eV": -1.228, "slab_gap_eV": 4.393, "highest_filled_state_shares": {"O": 0.94, "Si": 0.0, "Hf": 0.06, "Zr": 0.0, "Gd": 0.0}, "lowest_empty_state_shares": {"O": 0.15, "Si": 0.0, "Hf": 0.84, "Zr": 0.01, "Gd": 0.0}, "threshold_shift_V": -0.411, "largest_force_left_eV_per_angstrom": 0.105, "dopants": {"Gd": {"effective_coordination_number": 4.63, "oxygen_bond_angstrom": 2.248, "share_of_its_oxygens_on_Si": 0.61, "share_of_its_oxygens_on_Hf": 0.33}, "Zr": {"effective_coordination_number": 4.74, "oxygen_bond_angstrom": 2.04, "share_of_its_oxygens_on_Si": 0.67, "share_of_its_oxygens_on_Hf": 0.17}}, "Si_O_Si_bridges": 37, "oxygens_on_one_Si": 22, "O_O_bonds": 0}, "HSE06_on_that_structure": {"slab_gap_eV": 5.42}, "structure_from_the_learned_potentials": {"cell_angstrom": [10.5, 10.5, 29.0], "elements": "O O Si O Si O Si O O O O Si O Si O O Si O O O O O O Si O O O O Si O O O Si Si Si O O Si O O Si O Si O O Si Si O O Si O Si Si O Si Si O O O O O O O O O O O Si O O Si Si O O Hf Hf O O O Hf Hf O O O O Hf Hf O Hf O Hf Hf O O O O O O O Hf Hf O O O O O O O O O Hf Hf O O O Hf Hf O O Hf O Hf O O O O Hf O Hf Hf O Hf Hf O O O O O Hf O Hf O O O O Zr O Gd O Gd O O O O O O Gd O O O Zr O Zr O Gd Zr", "tags": "0000110011101101010100000011000010000101101100111010111101000110010010101112212211121221222121112122111121111221121212222122211122211222121212211111111111111111111111", "positions_angstrom": [[2.664, 7.051, 7.36], [5.564, 3.476, 7.831], [6.219, 0.589, 6.861], [2.446, 10.055, 8.771], [1.449, 1.807, 15.696], [8.933, 1.441, 10.144], [6.163, 3.412, 6.331], [1.375, 8.033, 5.327], [9.104, 10.254, 12.259], [5.103, 3.102, 12.726], [0.962, 5.562, 10.887], [8.824, 4.387, 7.149], [5.45, 8.422, 11.588], [5.093, 2.342, 11.286], [7.292, 1.156, 7.973], [9.844, 3.792, 12.05], [5.41, 6.345, 5.837], [4.126, 7.193, 9.644], [6.736, 7.254, 5.528], [0.194, 10.066, 10.057], [0.376, 8.959, 7.579], [8.032, 5.595, 7.829], [9.531, 3.603, 8.389], [0.558, 3.048, 8.411], [3.46, 4.846, 8.41], [6.916, 9.828, 6.127], [4.012, 1.138, 11.532], [6.426, 1.772, 10.569], [0.179, 8.973, 5.98], [4.008, 6.889, 5.143], [3.392, 2.081, 8.431], [5.607, 4.732, 5.514], [0.724, 3.994, 11.303], [7.649, 8.38, 6.319], [3.836, 6.4, 8.287], [9.908, 4.815, 6.008], [5.872, 1.86, 5.864], [6.7, 6.781, 14.47], [5.21, 6.528, 7.436], [1.294, 7.819, 9.753], [6.614, 0.451, 14.708], [7.77, 8.082, 7.929], [5.311, 7.022, 10.75], [9.338, 6.84, 9.726], [9.162, 8.438, 5.681], [3.307, 0.58, 7.809], [7.951, 6.81, 8.894], [7.105, 1.947, 14.21], [2.586, 1.784, 14.522], [0.934, 4.253, 5.903], [2.024, 3.65, 12.289], [4.21, 3.451, 8.695], [7.462, 0.906, 9.631], [7.376, 9.87, 10.131], [1.081, 9.235, 9.0], [9.912, 0.533, 11.068], [0.987, 2.714, 5.281], [4.513, 3.459, 10.27], [1.383, 4.032, 7.432], [1.86, 5.415, 5.27], [4.829, 0.07, 7.557], [1.045, 3.105, 9.94], [0.451, 1.381, 11.993], [2.594, 0.757, 6.354], [7.766, 3.491, 6.349], [5.105, 0.375, 15.33], [0.278, 0.039, 5.474], [2.464, 6.873, 5.74], [6.785, 6.79, 10.04], [0.528, 1.597, 7.663], [0.199, 6.961, 10.595], [1.073, 1.298, 6.133], [2.102, 4.775, 18.735], [1.916, 6.224, 16.569], [8.769, 5.093, 19.713], [2.516, 8.72, 23.436], [1.045, 8.723, 22.042], [7.635, 7.533, 13.38], [9.016, 8.731, 21.835], [2.518, 1.718, 23.435], [9.119, 1.72, 19.685], [6.06, 1.338, 18.154], [4.081, 2.86, 17.45], [1.37, 10.472, 23.857], [6.715, 5.155, 14.132], [2.517, 5.216, 23.433], [10.433, 3.47, 22.32], [4.007, 4.454, 14.983], [7.77, 5.222, 23.42], [3.815, 6.969, 23.806], [5.18, 6.971, 22.33], [5.777, 3.544, 14.589], [3.813, 10.469, 23.811], [10.12, 3.498, 20.18], [9.248, 4.104, 15.091], [5.101, 6.878, 20.166], [9.016, 1.721, 21.838], [4.648, 5.484, 17.957], [1.048, 5.219, 22.037], [5.177, 10.47, 22.333], [3.685, 5.405, 19.793], [5.9, 8.906, 17.865], [3.309, 10.233, 19.211], [8.878, 8.932, 17.671], [3.762, 8.724, 21.85], [7.33, 6.728, 16.014], [10.264, 6.876, 20.157], [0.785, 8.657, 18.304], [6.701, 3.622, 16.433], [6.292, 8.722, 22.037], [5.181, 3.47, 22.33], [1.016, 6.476, 18.262], [9.708, 5.43, 17.913], [6.294, 1.719, 22.043], [7.167, 5.163, 18.376], [10.435, 6.971, 22.319], [2.006, 9.108, 19.932], [9.067, 6.974, 23.788], [6.624, 10.468, 23.855], [7.769, 8.722, 23.422], [9.02, 5.223, 21.835], [6.131, 7.013, 18.475], [1.37, 3.471, 23.857], [9.065, 10.473, 23.798], [3.766, 1.717, 21.849], [0.011, 1.278, 15.135], [7.304, 10.316, 17.757], [6.445, 10.071, 13.326], [7.771, 1.72, 23.426], [10.432, 10.473, 22.323], [3.814, 3.466, 23.806], [5.896, 3.377, 18.382], [8.243, 4.985, 16.438], [6.294, 5.222, 22.036], [6.625, 3.474, 23.851], [1.372, 6.968, 23.851], [2.464, 7.166, 19.646], [9.064, 3.472, 23.791], [9.211, 8.68, 19.646], [3.766, 5.217, 21.85], [2.959, 4.499, 16.769], [1.048, 1.722, 22.041], [6.626, 6.972, 23.85], [7.724, 3.108, 19.495], [7.731, 10.423, 15.747], [7.515, 8.994, 11.994], [1.777, 0.607, 16.793], [3.364, 5.353, 13.056], [1.473, 3.282, 16.302], [4.038, 0.672, 17.409], [7.979, 10.38, 19.743], [2.538, 7.357, 13.432], [9.306, 1.075, 17.799], [7.789, 7.197, 19.625], [4.928, 3.762, 20.127], [0.187, 8.866, 15.173], [4.355, 9.013, 13.413], [4.876, 5.885, 11.759], [5.205, 7.378, 14.471], [0.133, 10.288, 20.231], [2.369, 1.519, 12.591], [2.284, 9.976, 12.999], [0.971, 8.526, 13.412], [10.324, 7.704, 11.982], [9.286, 2.538, 13.712], [10.362, 10.076, 16.699]]}, "structure_after_r2SCAN": {"cell_angstrom": [10.5, 10.5, 29.0], "elements": "O O Si O Si O Si O O O O Si O Si O O Si O O O O O O Si O O O O Si O O O Si Si Si O O Si O O Si O Si O O Si Si O O Si O Si Si O Si Si O O O O O O O O O O O Si O O Si Si O O Hf Hf O O O Hf Hf O O O O Hf Hf O Hf O Hf Hf O O O O O O O Hf Hf O O O O O O O O O Hf Hf O O O Hf Hf O O Hf O Hf O O O O Hf O Hf Hf O Hf Hf O O O O O Hf O Hf O O O O Zr O Gd O Gd O O O O O O Gd O O O Zr O Zr O Gd Zr", "tags": "0000110011101101010100000011000010000101101100111010111101000110010010101112212211121221222121112122111121111221121212222122211122211222121212211111111111111111111111", "positions_angstrom": [[2.664, 7.051, 7.36], [5.564, 3.476, 7.831], [6.219, 0.589, 6.861], [2.446, 10.055, 8.771], [1.8, 1.682, 15.581], [9.031, 1.408, 10.054], [6.163, 3.412, 6.331], [1.375, 8.033, 5.327], [9.114, 10.308, 12.232], [5.328, 3.167, 12.653], [0.97, 5.501, 10.923], [8.824, 4.387, 7.149], [5.548, 8.38, 11.592], [5.218, 2.373, 11.246], [7.292, 1.156, 7.973], [9.896, 3.666, 12.07], [5.41, 6.345, 5.837], [4.178, 7.16, 9.656], [6.736, 7.254, 5.528], [0.181, 9.935, 10.048], [0.376, 8.959, 7.579], [8.032, 5.595, 7.829], [9.531, 3.603, 8.389], [0.558, 3.048, 8.411], [3.46, 4.846, 8.41], [6.916, 9.828, 6.127], [4.169, 1.146, 11.501], [6.539, 1.84, 10.505], [0.179, 8.973, 5.98], [4.008, 6.889, 5.143], [3.392, 2.081, 8.431], [5.607, 4.732, 5.514], [0.761, 3.913, 11.313], [7.649, 8.38, 6.319], [3.836, 6.4, 8.287], [9.908, 4.815, 6.008], [5.872, 1.86, 5.864], [6.939, 6.798, 14.515], [5.21, 6.528, 7.436], [1.368, 7.745, 9.711], [6.759, 0.341, 14.588], [7.77, 8.082, 7.929], [5.38, 7.001, 10.749], [9.409, 6.81, 9.666], [9.162, 8.438, 5.681], [3.307, 0.58, 7.809], [7.997, 6.811, 8.881], [7.183, 1.869, 14.154], [2.919, 1.726, 14.39], [0.934, 4.253, 5.903], [2.076, 3.536, 12.259], [4.21, 3.451, 8.695], [7.53, 0.91, 9.599], [7.426, 9.877, 10.102], [1.114, 9.176, 8.986], [9.963, 0.49, 11.013], [0.987, 2.714, 5.281], [4.537, 3.465, 10.264], [1.383, 4.032, 7.432], [1.86, 5.415, 5.27], [4.829, 0.07, 7.557], [1.076, 3.082, 9.92], [0.565, 1.286, 11.895], [2.594, 0.757, 6.354], [7.766, 3.491, 6.349], [5.269, 0.117, 15.22], [0.278, 0.039, 5.474], [2.464, 6.873, 5.74], [6.875, 6.815, 10.061], [0.528, 1.597, 7.663], [0.255, 6.906, 10.557], [1.073, 1.298, 6.133], [2.439, 4.666, 18.598], [2.235, 6.084, 16.425], [9.104, 4.946, 19.53], [2.849, 8.605, 23.236], [1.378, 8.608, 21.842], [7.84, 7.564, 13.414], [9.349, 8.616, 21.635], [2.85, 1.603, 23.235], [9.474, 1.593, 19.498], [6.439, 1.237, 17.97], [4.428, 2.744, 17.306], [1.703, 10.357, 23.656], [7.102, 5.171, 14.188], [2.85, 5.101, 23.233], [10.766, 3.355, 22.12], [4.287, 4.405, 14.894], [8.103, 5.107, 23.22], [4.148, 6.854, 23.606], [5.512, 6.856, 22.13], [6.047, 3.576, 14.482], [4.146, 10.354, 23.611], [10.453, 3.381, 19.992], [9.519, 3.908, 15.072], [5.455, 6.759, 19.978], [9.349, 1.606, 21.638], [4.976, 5.381, 17.781], [1.381, 5.104, 21.837], [5.51, 10.356, 22.133], [4.049, 5.312, 19.619], [6.234, 8.827, 17.743], [3.642, 10.079, 19.144], [9.22, 8.833, 17.525], [4.095, 8.61, 21.65], [7.544, 6.727, 16.08], [10.611, 6.792, 19.982], [1.173, 8.524, 18.115], [6.979, 3.554, 16.302], [6.625, 8.607, 21.837], [5.514, 3.355, 22.13], [1.349, 6.346, 18.112], [10.019, 5.345, 17.756], [6.627, 1.604, 21.843], [7.494, 5.035, 18.237], [10.768, 6.856, 22.119], [2.329, 8.943, 19.796], [9.4, 6.859, 23.588], [6.957, 10.354, 23.655], [8.102, 8.607, 23.222], [9.353, 5.108, 21.635], [6.479, 6.905, 18.262], [1.702, 3.356, 23.657], [9.398, 10.358, 23.598], [4.099, 1.602, 21.649], [0.386, 1.107, 15.003], [7.652, 10.2, 17.582], [6.577, 10.028, 13.184], [8.104, 1.605, 23.226], [10.764, 10.358, 22.123], [4.147, 3.351, 23.606], [6.244, 3.254, 18.226], [8.498, 4.911, 16.301], [6.627, 5.107, 21.836], [6.958, 3.359, 23.651], [1.705, 6.853, 23.651], [2.804, 7.028, 19.479], [9.398, 3.357, 23.591], [9.504, 8.554, 19.493], [4.099, 5.102, 21.65], [3.273, 4.365, 16.68], [1.381, 1.607, 21.841], [6.959, 6.858, 23.65], [8.087, 2.98, 19.294], [7.932, 10.343, 15.572], [7.641, 8.908, 11.906], [2.158, 0.469, 16.651], [3.454, 5.22, 12.99], [1.793, 3.139, 16.226], [4.383, 0.51, 17.337], [8.329, 10.286, 19.566], [2.671, 7.257, 13.352], [9.655, 0.944, 17.615], [8.119, 7.087, 19.424], [5.276, 3.655, 19.951], [0.401, 8.693, 15.113], [4.5, 8.964, 13.485], [5.012, 5.835, 11.748], [5.425, 7.322, 14.53], [0.466, 10.16, 20.042], [2.485, 1.396, 12.507], [2.402, 9.89, 12.954], [1.111, 8.414, 13.327], [10.356, 7.705, 11.909], [9.445, 2.296, 13.703], [10.768, 9.926, 16.633]]}, "run_times": ["melt and quench of 2 cells with the learned potential PET-MAD, 64 runs (166 atoms): 2,068 to 4,930 s each on 4 vCPUs (AMD EPYC, Intel Xeon).", "r²SCAN relaxation in VASP, 128 runs (166 atoms): 1,004 to 11,550 s each on 16 vCPUs (AMD EPYC, Intel Xeon).", "HSE06 single point in VASP, 4 runs (166 atoms): 1,607 to 2,056 s each on 16 vCPUs (AMD EPYC, Intel Xeon)."]}